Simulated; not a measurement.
{"formula": "C12H18O2", "space_group": "P-1", "property": "refractive index and optical absorption", "method": {"name": "r²SCAN+rVV10 by independent particles, moved to HSE06's gap, without excitons, local fields, phonons or spin–orbit coupling", "program": "dft", "known_error": "In our tests on three crystals of molecules or rare-gas atoms the refractive index was 6 to 9% too high, partly because their relaxed cells are denser than the measured ones."}, "notes": ["The onsets rest on HSE06's gap, which is too narrow in such crystals, and leave out excitons, which lower a real edge and so take back much of that error, or reverse it. In our two tests, that gap lay 0.3 and 0.4 eV above the measured edge of absorption.", "Coordinates of k are in the reciprocal axes of the conventional cell.", "The remaining notes are on the crystal's structure and ground state.", "In a crystal of molecules, the gap in r²SCAN+rVV10 was typically 35 to 45% narrower than by G₀W₀ in our tests."], "caution": "Some of these results are doubtful; see the notes after them.", "structure": {"cell": {"a": 5.174, "b": 6.409, "c": 15.589, "alpha": 80.94, "beta": 86.18, "gamma": 71.06}, "sites": [["C", "2i", 0.0047, 0.0658, 0.3611], ["C", "2i", 0.01, 0.8951, 0.2225], ["C", "2i", 0.0464, 0.6872, 0.6805], ["C", "2i", 0.0585, 0.6238, 0.849], ["C", "2i", 0.1465, 0.8782, 0.3071], ["C", "2i", 0.152, 0.9638, 0.141], ["C", "2i", 0.2104, 0.6255, 0.763], ["C", "2i", 0.2063, 0.1857, 0.141], ["C", "2i", 0.2115, 0.5649, 0.6074], ["C", "2i", 0.2747, 0.9323, 0.5996], ["C", "2i", 0.3532, 0.243, 0.0571], ["C", "2i", 0.3873, 0.7084, 0.564], ["H", "2i", -0.0085, 0.5322, 0.1431], ["H", "2i", 0.0297, -0.0273, 0.0851], ["H", "2i", 0.0681, 0.5563, 0.5606], ["H", "2i", 0.147, 0.3466, 0.3048], ["H", "2i", 0.1425, 0.0419, 0.4149], ["H", "2i", 0.146, 0.7203, 0.3458], ["H", "2i", 0.2017, 0.6072, 0.9], ["H", "2i", 0.233, 0.2545, 0.0004], ["H", "2i", 0.2575, 0.0773, 0.5501], ["H", "2i", 0.3495, 0.8325, 0.1371], ["H", "2i", 0.3409, 0.1673, 0.1947], ["H", "2i", 0.3318, 0.3946, 0.632], ["H", "2i", 0.3588, 0.8704, 0.2937], ["H", "2i", 0.3728, 0.7311, 0.4933], ["H", "2i", 0.406, 0.9397, 0.6503], ["H", "2i", 0.3855, 0.4036, 0.0561], ["H", "2i", 0.3971, 0.3726, 0.4207], ["H", "2i", 0.4486, 0.8838, 0.9488], ["O", "2i", 0.2043, 0.1454, 0.7793], ["O", "2i", 0.4598, 0.568, 0.7605]], "relaxed_in": "r²SCAN+rVV10", "starting_structure": "a measured one from the Crystallography Open Database"}, "values": {"refractive_index_at_long_wavelengths": 1.63, "electronic_permittivity": 2.67, "refractive_index_at_589_nm": 1.65, "refractive_index_at_589_nm_by_polarisation": {"at 19° from b": 1.61, "nearly perpendicular to the ab plane": 1.64, "at 3° from a": 1.69}, "birefringence_at_long_wavelengths": 0.073, "birefringence_at_589_nm": 0.077, "abbe_number": 63, "onset_of_direct_absorption_at_1_per_μm_eV": 6.8, "onset_above_band_gap_eV": 2.03, "onset_of_direct_absorption_at_10_per_μm_eV": 7.1, "direct_absorption_at_589_nm_per_μm": 0, "efficiency_of_an_ideal_solar_cell_0.5_μm_thick_by_direct_absorption_percent": 0.0}, "ground_state": {"method": "r²SCAN+rVV10", "program": "dft", "energy_above_hull_meV_per_atom": 116, "magnetic_order": "none"}, "notes_on_the_results": {"notes": ["Every transition is moved up by 1.34 eV, which makes the least direct gap 4.80 eV, as in HSE06. The band gap in HSE06 is 4.77 eV, and without phonons nothing is absorbed between the two.", "The transition across r²SCAN+rVV10's least direct gap, at a point near k = (0.37, 0.6, −0.05), is forbidden or nearly so: its Kane energy 2|p|²/m is under 0.01 eV. No transition at that point up to 3.0 eV higher has a mean Kane energy of 1 eV.", "Direct absorption that is under 1 per μm, but can still matter in a thick piece, begins at the least direct gap of 4.80 eV.", "Some polarisation reaches 1 per μm at 5.91 eV, but from 6.41 to 6.76 eV none does, and only at 6.92 eV do they all. The first polarisation lies at 11° from b and the last at 35° from a, 67° apart. In between, the strongest absorption falls back to 0.25 per μm, at 6.73 eV.", "Up to 12 eV, the mean ε₂, smoothed by 0.1 eV, has peaks of 0.70 at 7.3 eV and 2.4 at 8.4 eV.", "A weaker band lies below the main absorption, and the onset at 1 per μm may be either's.", "The remaining notes are on the crystal's structure and ground state.", "Its volume ends 10% smaller than in the measured structure from which it began. The calculation leaves out thermal and zero-point expansion."]}, "run_times": {"this_property": ["HSE06 single point with band energies (64 atoms, 12 k-points, bands at 9 k-points): 24 s on 16 vCPUs (AMD EPYC).", "r²SCAN+rVV10 single point with independent-particle optics (64 atoms, 40 k-points, 20-point k-mesh for the optics, 211 bands, k·p interpolation between the k-points): 28 s on 16 vCPUs (AMD EPYC).", "r²SCAN+rVV10 single point with independent-particle optics (64 atoms, 40 k-points, 1 k-point for the optics, 84 empty bands): 29 s on 16 vCPUs (Intel Xeon).", "Together these used 22 vCPU-minutes."]}}